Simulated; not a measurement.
{"formula": "Rb2KHgF6", "space_group": "P-1", "property": "lattice thermal conductivity", "of": {"temperature_K": 300}, "method": {"name": "harmonic phonons by finite displacements in r²SCAN", "program": "Our DFT code for the forces and phonopy 4.13 for the interpolation, with our own scripts for the force constants and sums", "known_error": "In our tests of r²SCAN, 11 of 136 crystals with a measured structure had an imaginary mode, and in 7 crystals whose lowest mode was at 20i to 73i cm⁻¹, VASP's lay within 9 cm⁻¹ of it."}, "notes": ["Wavevectors q are in the reciprocal axes of the conventional cell.", "The values leave out spin–orbit coupling.", "The remaining notes are on the crystal's structure and ground state.", "r²SCAN can choose the wrong magnetic order, or give one to a crystal that really has none."], "caution": "Some of these results are doubtful; see the notes after them.", "values": {"conductivity_W_per_m_K": null}, "structure": {"cell": {"a": 6.132, "b": 6.556, "c": 6.391, "alpha": 118.38, "beta": 90.68, "gamma": 117.25}, "sites": [["Rb", "2i", 0.2516, 0.5004, 0.7345], ["K", "1a", 0, 0, 0], ["Hg", "1f", 0.5, 0, 0.5], ["F", "2i", 0.1883, -0.0125, 0.35], ["F", "2i", 0.2574, 0.5172, 0.2911], ["F", "2i", 0.3687, 0.0243, 0.807]], "relaxed_in": "r²SCAN", "starting_structure": "a calculated one from the Alexandria database"}, "ground_state": {"method": "r²SCAN", "program": "our DFT code", "energy_above_hull_meV_per_atom": 0, "magnetic_order": "ferromagnetic", "kind_of_order_is_decided_in_this_method": false}, "notes_on_the_results": {"notes": ["No conductivity was calculated, since the Boltzmann equation needs every phonon to be real.", "There are imaginary modes at 3 of the 8 wavevectors that were calculated. The lowest calculated mode is 16i cm⁻¹ at q = (1/2, 1/2, 0). It has 53% of its kinetic energy on F, 33% on Rb and 15% on K. F moves furthest. So the crystal would probably distort at 0 K, unless zero-point motion prevents it. Heat can make such a structure stable, which harmonic phonons can't show.", "The remaining notes are on the crystal's structure and ground state.", "The magnetic order is undecided, since the lowest states are too close to rank with confidence.", "The gap depends on the order: in r²SCAN and on the same k-points, another state, with opposed spins and no net moment, has a gap that is 0.13 eV wider.", "In r²SCAN, a gap as narrow as this crystal's is often half the real one, or less."]}, "run_times": {"this_property": ["Our DFT code, r²SCAN single point, 151 runs (spin-polarised): from 18 s (10 atoms, 384 k-points) to 3.0 min (20 atoms, 192 k-points) on 16 vCPUs, summing to 1.9 h.", "Our DFT code, PBEsol single point (10 atoms, 48 k-points, spin-polarised): 11 s on 4 vCPUs (Intel Xeon).", "Our DFT code, PBEsol single point (10 atoms, 6×6×6 k-mesh, spin-polarised): 10 s on 16 vCPUs (AMD EPYC).", "Our DFT code, PBEsol relaxation (10 atoms, 5×5×5 k-mesh, spin-polarised, 8 steps): 13 s on 16 vCPUs (AMD EPYC).", "Our DFT code, PBEsol single point with band energies, 2 runs (10 atoms, 6×6×6 k-mesh, spin-polarised): 16 s (bands at 322 k-points) and 17 s (bands at 51 k-points) on 16 vCPUs.", "phonopy, phonon spectrum and thermal properties from given force constants (10 atoms): 3 s on 4 vCPUs (Intel Xeon).", "phonopy, phonon density of states from given force constants (10 atoms): 2 s on 4 vCPUs (Intel Xeon).", "Together these used 31 vCPU-hours."]}}